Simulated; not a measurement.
{"material": "amorphous SiO₂/largely crystalline HfO₂ with an oxide layer of 50% Rb and 50% Zr", "family": "dipole layers between amorphous silica and largely crystalline hafnia", "design": {"dopant": "Rb", "codopant": "Zr", "share": 50}, "added_cations_1e14_per_cm2": {"Rb": 3.63, "Zr": 3.63}, "method": "Learned potentials made this structure. NEP89 quenched the two films, and PET-MAD relaxed them, and then, with every mass set to 25 u, melted the middle of the stack at 5000 K, held it at 3200 K for 4.5 ps, cooled it to 1400 K in 9 ps and then to 100 K, and relaxed it. r²SCAN at 500 eV (PAW, Γ point, dipole correction) then relaxed it for up to 12 steps, towards 0.12 eV/Å. Atoms tagged 0 stayed where the potentials put them, and those tagged 2 moved as one body. The undoped stacks' and crystalline oxides' values were calculated beforehand in the DFT code, with the same PAW files. A threshold shift is the vacuum step of a blank, which is the same stack with a layer of HfO₂, less this stack's.", "check_against_measurements": "This method missed its check: for six elements, differences between mean shifts were 0.32 V off, where 0.25 was allowed and predicting no change gives 0.44. That supports a large change's direction, and not its size. The other quantities are unchecked. No measured shift was compared for Rb. No measured shift was compared for Zr.", "limits": "There is no silicon channel, gate metal or fixed charge, and the layer was put at the interface by hand. The potentials have no explicit long-range electrostatics. PET-MAD's energies favour large dipoles more than r²SCAN's do, so it probably exaggerates differences between layers. The slab's free faces can set its gap. The melt's height is fixed by an assumed volume for each oxide, which the added thickness mostly repeats.", "note": "This is one small glass. Its step scatters from glass to glass by 0.6 to 1.2 V, depending on the layer, so only the mean of many is a prediction. A state's shares are as the DFT code divides it among the atoms, and another division would give other shares.", "zero_of_the_shifts": "The blank only adds HfO₂ to HfO₂, which should shift nothing, yet its vacuum step lies 0.26 ± 0.05 V from that of the stack with no layer, for an unknown cause. So the zero of these shifts is unsure by about that much, and those from the blank were mostly more negative than the measured ones.", "threshold_shift_of_all_cells_V": {"mean": -1.13, "standard_error": 0.084, "cells": 127, "mean_from_the_stack_with_no_layer": -0.869}, "r2SCAN": {"vacuum_step_hafnia_less_silica_eV": -1.404, "slab_gap_eV": 3.218, "highest_filled_state_shares": {"Si": 0.04, "O": 0.94, "Hf": 0.0, "Rb": 0.01, "Zr": 0.0}, "lowest_empty_state_shares": {"Si": 0.0, "O": 0.42, "Hf": 0.56, "Rb": 0.0, "Zr": 0.02}, "threshold_shift_V": -0.136, "largest_force_left_eV_per_angstrom": 0.066, "dopants": {"Rb": {"effective_coordination_number": 6.12, "oxygen_bond_angstrom": 2.977, "share_of_its_oxygens_on_Si": 0.78, "share_of_its_oxygens_on_Hf": 0.26}, "Zr": {"effective_coordination_number": 5.36, "oxygen_bond_angstrom": 2.107, "share_of_its_oxygens_on_Si": 0.25, "share_of_its_oxygens_on_Hf": 0.75}}, "Si_O_Si_bridges": 44, "oxygens_on_one_Si": 9, "O_O_bonds": 0}, "structure_from_the_learned_potentials": {"cell_angstrom": [10.5, 10.5, 30.0], "elements": "Si O Si O O O O Si Si Si O Si Si O O O O O Si O O O Si Si O O Si O O Si Si O Si O O O O O Si O O Si O O O O O Si Si O O O O Si Si O O O O O O Si Si O O O O Si O Si O O O Hf Hf O Hf Hf O Hf Hf O O O O O O O O O Hf Hf Hf O O O O O O O Hf Hf Hf Hf O O O O Hf O O O Hf O O Hf O O O O O Hf O O O O O Hf O O O O Hf O Hf Hf Hf Hf O O O O O Hf O Rb O O Zr Zr Rb Zr O O Zr O O O Rb O O Rb", "tags": "111110010000110110011101010101100001001110000101001011000001110010111011222111211211211111222111121211121212111112122212112122121112111112111221111111111111111111", "positions_angstrom": [[6.564, 7.02, 9.951], [6.079, 8.287, 14.752], [2.217, 4.86, 11.873], [3.459, 1.154, 12.446], [7.186, 0.288, 10.066], [4.228, 0.771, 6.245], [3.615, 0.023, 8.6], [0.131, 5.098, 9.822], [8.544, 1.323, 6.361], [1.654, 8.799, 6.866], [7.317, 7.693, 6.342], [6.32, 3.353, 6.397], [7.746, 4.383, 10.894], [6.975, 3.15, 10.216], [10.498, 6.438, 8.786], [6.956, 5.796, 11.009], [9.148, 4.577, 10.106], [3.289, 8.769, 6.696], [4.272, 9.977, 7.215], [6.97, 8.385, 10.658], [8.805, 3.062, 16.835], [7.697, 9.856, 15.587], [1.027, 1.058, 6.077], [5.626, 3.008, 9.371], [3.034, 5.487, 8.262], [4.499, 2.115, 10.138], [7.544, 6.204, 6.985], [5.565, 10.27, 12.149], [8.376, 9.32, 8.226], [4.925, 0.905, 13.127], [7.363, 2.412, 13.026], [3.107, 3.1, 7.371], [0.102, 6.146, 7.207], [7.594, 2.522, 5.813], [7.888, 10.376, 5.945], [7.842, 1.06, 12.341], [9.104, 5.886, 6.678], [1.35, 9.315, 8.407], [3.165, 1.912, 11.035], [9.784, 0.055, 10.106], [0.786, 5.449, 11.273], [2.081, 4.222, 7.907], [1.308, 1.248, 7.682], [0.946, 4.78, 6.899], [2.177, 1.953, 5.298], [2.438, 3.291, 11.503], [8.712, 1.345, 8.006], [7.108, 10.083, 11.573], [7.343, 9.203, 6.946], [6.665, 4.953, 6.405], [5.717, 2.345, 13.088], [1.139, 9.95, 5.818], [8.815, 7.641, 14.603], [4.034, 5.718, 9.536], [8.544, 0.18, 9.13], [5.803, 9.532, 7.337], [6.145, 2.661, 7.876], [0.892, 7.412, 6.557], [7.179, 6.339, 8.564], [10.306, 3.921, 14.729], [1.129, 3.95, 9.213], [9.292, 2.819, 15.313], [2.012, 0.276, 8.794], [4.918, 3.121, 5.56], [3.31, 5.713, 11.002], [10.025, 1.533, 5.716], [2.042, 1.016, 10.249], [7.62, 8.699, 14.367], [5.013, 4.481, 9.372], [3.613, 2.255, 6.071], [4.941, 7.05, 9.612], [7.838, 9.192, 12.824], [2.097, 9.652, 22.853], [9.103, 7.98, 23.983], [0.364, 5.544, 22.375], [0.349, 3.698, 21.108], [9.083, 2.641, 21.742], [0.26, 4.964, 18.977], [9.113, 4.554, 22.88], [3.635, 5.548, 18.344], [5.559, 7.84, 20.206], [7.354, 6.736, 24.111], [2.167, 4.34, 18.937], [7.358, 1.052, 21.609], [5.601, 1.588, 23.557], [3.814, 6.353, 20.431], [9.881, 1.289, 15.289], [5.498, 6.772, 18.489], [8.874, 1.806, 19.818], [2.185, 1.554, 19.758], [3.844, 0.253, 23.39], [7.345, 0.252, 23.402], [5.601, 7.989, 23.976], [3.858, 9.008, 20.529], [3.876, 3.638, 21.296], [3.958, 8.552, 16.4], [0.257, 5.299, 17.025], [3.856, 9.175, 24.693], [2.282, 7.074, 18.387], [9.104, 1.584, 23.573], [0.453, 0.297, 19.66], [2.125, 1.339, 16.921], [7.32, 0.152, 19.708], [3.864, 5.547, 22.373], [0.411, 6.345, 20.433], [2.103, 1.588, 23.555], [7.334, 6.37, 20.43], [2.092, 7.082, 22.176], [7.692, 2.814, 18.401], [3.898, 1.124, 21.564], [2.012, 9.652, 18.747], [7.34, 8.859, 20.668], [2.149, 2.624, 21.654], [5.614, 4.561, 22.87], [3.365, 5.36, 16.437], [0.343, 0.25, 23.4], [5.594, 7.081, 22.171], [3.853, 6.734, 24.114], [6.209, 4.142, 18.202], [0.349, 9.17, 24.702], [1.899, 10.293, 15.798], [9.157, 7.948, 20.265], [7.343, 9.173, 24.702], [7.84, 6.094, 16.544], [2.113, 4.558, 22.872], [0.354, 6.73, 24.12], [7.334, 3.613, 21.331], [7.369, 5.545, 22.373], [9.139, 9.792, 19.099], [5.75, 1.653, 19.778], [8.813, 4.388, 19.089], [5.602, 9.653, 22.841], [9.228, 0.119, 16.777], [0.28, 1.106, 17.816], [9.638, 6.968, 16.323], [7.334, 5.796, 18.401], [5.596, 2.615, 21.756], [2.1, 7.984, 23.982], [2.32, 5.152, 13.438], [1.188, 7.062, 15.517], [0.318, 1.156, 21.558], [9.106, 7.077, 22.175], [9.097, 9.648, 22.856], [2.17, 7.92, 20.235], [9.223, 6.974, 18.521], [9.889, 8.102, 11.183], [7.95, 3.809, 12.387], [7.494, 0.847, 17.719], [5.431, 9.768, 16.195], [1.967, 8.516, 16.712], [5.884, 5.098, 14.93], [4.013, 0.386, 19.492], [5.689, 9.597, 18.847], [4.837, 0.373, 14.651], [1.621, 4.831, 15.403], [10.226, 8.863, 16.804], [4.008, 0.804, 17.495], [7.843, 2.685, 14.546], [0.129, 1.29, 12.4], [0.432, 8.935, 20.66], [2.155, 2.954, 15.89], [3.823, 7.972, 13.154]]}, "structure_after_r2SCAN": {"cell_angstrom": [10.5, 10.5, 30.0], "elements": "Si O Si O O O O Si Si Si O Si Si O O O O O Si O O O Si Si O O Si O O Si Si O Si O O O O O Si O O Si O O O O O Si Si O O O O Si Si O O O O O O Si Si O O O O Si O Si O O O Hf Hf O Hf Hf O Hf Hf O O O O O O O O O Hf Hf Hf O O O O O O O Hf Hf Hf Hf O O O O Hf O O O Hf O O Hf O O O O O Hf O O O O O Hf O O O O Hf O Hf Hf Hf Hf O O O O O Hf O Rb O O Zr Zr Rb Zr O O Zr O O O Rb O O Rb", "tags": "111110010000110110011101010101100001001110000101001011000001110010111011222111211211211111222111121211121212111112122212112122121112111112111221111111111111111111", "positions_angstrom": [[6.568, 7.035, 9.93], [6.223, 8.102, 14.503], [2.275, 4.831, 11.787], [3.512, 1.131, 12.433], [7.168, 0.299, 10.003], [4.228, 0.771, 6.245], [3.615, 0.023, 8.6], [0.132, 5.1, 9.818], [8.544, 1.323, 6.361], [1.654, 8.799, 6.866], [7.317, 7.693, 6.342], [6.32, 3.353, 6.397], [7.736, 4.412, 10.915], [6.998, 3.177, 10.207], [10.498, 6.438, 8.786], [6.936, 5.822, 11.015], [9.153, 4.606, 10.156], [3.289, 8.769, 6.696], [4.272, 9.977, 7.215], [6.976, 8.407, 10.606], [9.164, 2.754, 16.695], [7.854, 9.588, 15.451], [1.027, 1.058, 6.077], [5.649, 3.01, 9.369], [3.034, 5.487, 8.262], [4.546, 2.085, 10.123], [7.544, 6.204, 6.985], [5.609, 10.24, 12.085], [8.376, 9.32, 8.226], [4.984, 0.85, 13.096], [7.396, 2.37, 12.992], [3.107, 3.1, 7.371], [0.102, 6.146, 7.207], [7.594, 2.522, 5.813], [7.888, 10.376, 5.945], [7.863, 1.058, 12.237], [9.104, 5.886, 6.678], [1.35, 9.315, 8.407], [3.216, 1.875, 11.017], [9.779, 0.042, 10.103], [0.83, 5.428, 11.253], [2.081, 4.222, 7.907], [1.308, 1.248, 7.682], [0.946, 4.78, 6.899], [2.177, 1.953, 5.298], [2.491, 3.27, 11.405], [8.712, 1.345, 8.006], [7.145, 10.066, 11.496], [7.343, 9.203, 6.946], [6.665, 4.953, 6.405], [5.758, 2.299, 13.095], [1.139, 9.95, 5.818], [8.969, 7.467, 14.314], [4.063, 5.726, 9.497], [8.544, 0.18, 9.13], [5.803, 9.532, 7.337], [6.145, 2.661, 7.876], [0.892, 7.412, 6.557], [7.179, 6.339, 8.564], [10.495, 3.662, 14.484], [1.108, 3.94, 9.196], [9.485, 2.588, 15.122], [2.012, 0.276, 8.794], [4.918, 3.121, 5.56], [3.341, 5.732, 10.953], [10.025, 1.533, 5.716], [2.07, 0.979, 10.259], [7.759, 8.528, 14.16], [5.028, 4.479, 9.356], [3.613, 2.255, 6.071], [4.952, 7.069, 9.567], [7.964, 9.194, 12.694], [2.345, 9.386, 22.544], [9.351, 7.714, 23.674], [0.612, 5.278, 22.066], [0.599, 3.441, 20.807], [9.341, 2.377, 21.45], [0.492, 4.688, 18.685], [9.361, 4.288, 22.571], [3.875, 5.266, 18.065], [5.803, 7.563, 19.896], [7.602, 6.469, 23.802], [2.395, 4.062, 18.639], [7.611, 0.781, 21.306], [5.85, 1.322, 23.248], [4.064, 6.09, 20.127], [10.021, 1.036, 14.994], [5.735, 6.518, 18.173], [9.159, 1.532, 19.542], [2.432, 1.285, 19.478], [4.093, -0.014, 23.081], [7.594, -0.014, 23.092], [5.849, 7.722, 23.667], [4.106, 8.743, 20.234], [4.126, 3.377, 20.99], [4.165, 8.291, 16.182], [0.444, 5.065, 16.756], [4.104, 8.908, 24.384], [2.506, 6.793, 18.104], [9.352, 1.318, 23.264], [0.694, 0.044, 19.368], [2.377, 1.056, 16.589], [7.564, -0.115, 19.423], [4.112, 5.281, 22.064], [0.636, 6.091, 20.12], [2.351, 1.322, 23.246], [7.553, 6.102, 20.125], [2.34, 6.815, 21.867], [7.922, 2.57, 18.186], [4.151, 0.868, 21.267], [2.253, 9.382, 18.468], [7.572, 8.589, 20.365], [2.398, 2.361, 21.354], [5.862, 4.295, 22.561], [3.588, 5.085, 16.177], [0.591, -0.016, 23.091], [5.842, 6.814, 21.862], [4.102, 6.467, 23.805], [6.448, 3.887, 17.918], [0.597, 8.904, 24.392], [2.141, 10.014, 15.476], [9.399, 7.693, 19.957], [7.591, 8.907, 24.392], [8.076, 5.794, 16.222], [2.361, 4.292, 22.562], [0.602, 6.463, 23.811], [7.584, 3.338, 21.021], [7.617, 5.278, 22.064], [9.379, 9.539, 18.816], [6.001, 1.401, 19.492], [9.037, 4.162, 18.839], [5.851, 9.387, 22.532], [9.44, -0.103, 16.524], [0.56, 0.826, 17.511], [9.837, 6.761, 16.013], [7.563, 5.547, 18.078], [5.843, 2.351, 21.458], [2.348, 7.718, 23.672], [2.473, 5.071, 13.338], [1.361, 6.833, 15.27], [0.574, 0.904, 21.266], [9.355, 6.811, 21.866], [9.345, 9.382, 22.546], [2.407, 7.663, 19.932], [9.412, 6.758, 18.2], [10.049, 8.123, 11.205], [7.898, 3.83, 12.41], [7.723, 0.623, 17.476], [5.622, 9.543, 16.052], [2.173, 8.257, 16.45], [6.006, 5.128, 14.556], [4.243, 0.121, 19.224], [5.93, 9.34, 18.531], [4.957, 0.242, 14.584], [1.814, 4.564, 15.213], [10.434, 8.641, 16.52], [4.239, 0.543, 17.245], [7.971, 2.544, 14.489], [0.133, 1.415, 12.237], [0.673, 8.683, 20.371], [2.383, 2.671, 15.572], [3.928, 7.99, 12.934]]}, "run_times": ["melt and quench of 2 cells with the learned potential PET-MAD, 64 runs (162 atoms): 2,123 to 4,220 s each on 4 vCPUs (AMD EPYC, Intel Xeon).", "r²SCAN relaxation, 127 runs (162 atoms): 100 to 1,238 s each on 16 vCPUs (AMD EPYC, Intel Xeon).", "HSE06 single point, 4 runs (162 atoms): 411 to 592 s each on 16 vCPUs (AMD EPYC)."]}